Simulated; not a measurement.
{"formula": "TaSiSe", "space_group": "P4/nmm", "property": "Bader charges", "method": {"name": "r²SCAN+rVV10, with Bader's analysis of the density", "program": "our DFT code", "known_error": "In our tests on over 100 crystals, our DFT code's and VASP's mean charges of an element differed by 0.01 e in the median, and by about 0.3 e at most, in perchlorates, where our DFT code's match a calculation with all the electrons."}, "notes": ["A Bader charge is not an oxidation state: in a salt it's usually smaller, and in an alloy it also counts how the atoms share the space.", "Our own script averages the atoms' charges, and gives any maximum of the density on a bond between two like atoms of a non-metal or metalloid to those atoms.", "Electrons between the atoms, as in an electride, count as an atom's unless the density has a maximum there.", "The values leave out spin–orbit coupling."], "structure": {"origin_choice": 2, "cell": {"a": 3.408, "c": 9.521}, "sites": [["Ta", "2c", 0.25, 0.25, 0.2078], ["Si", "2a", 0.75, 0.25, 0], ["Se", "2c", 0.25, 0.25, 0.6604]], "relaxed_in": "r²SCAN+rVV10", "starting_structure": "a calculated one from the Alexandria database"}, "values": {"mean_charges_e": {"Ta": 1.34, "Si": -0.44, "Se": -0.9}, "mean_basin_volumes_Å3": {"Ta": 14.3, "Si": 14.4, "Se": 26.5}}, "ground_state": {"method": "r²SCAN+rVV10", "program": "our DFT code", "energy_above_hull_meV_per_atom": 70, "magnetic_order": "none"}, "run_times": {"this_property": ["Our DFT code, r²SCAN+rVV10 single point with Bader charges (6 atoms, 800 k-points): 17 s on 4 vCPUs (AMD EPYC)."]}}